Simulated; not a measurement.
{"formula": "Co2RuInN", "space_group": "P4/mmm", "property": "band gap", "method": {"name": "HSE06, without phonons or spin–orbit coupling", "program": "dft", "known_error": "In our tests HSE06 left no gap in two magnets that are measured to have one of about 1 eV or more."}, "notes": ["The calculation keeps the crystal's symmetry, so it could miss a gap that needs orbitals or charges to order, or atoms to pair.", "Spin–orbit coupling, which is left out, can open a gap in a partly filled 4d or 5d shell.", "The remaining notes are on the crystal's structure and ground state.", "r²SCAN can give a metal moments that are too large, or that the real one lacks, and can choose the wrong order.", "r²SCAN puts the magnetic metals Cr, Fe and Co too low in energy beside many of their compounds, so this crystal's energy above the hull may be too high."], "caution": "Some of these results are doubtful; see the notes after them.", "values": {"band_gap_eV": 0.0}, "structure": {"cell": {"a": 3.863, "c": 4.06}, "sites": [["Co", "2e", 0, 0.5, 0.5], ["Ru", "1a", 0, 0, 0], ["In", "1c", 0.5, 0.5, 0], ["N", "1b", 0, 0, 0.5]], "relaxed_in": "r²SCAN", "starting_structure": "a calculated one from the Alexandria database"}, "ground_state": {"method": "r²SCAN", "program": "dft", "energy_above_hull_meV_per_atom": 116, "band_gap_eV": 0.0, "magnetic_order": "ferrimagnetic", "kind_of_order_is_decided_in_this_method": false}, "notes_on_the_results": {"notes": ["Neither spin has a gap at the Fermi level in HSE06.", "HSE06's state is the lower of two that were found with the d or f orbitals filled differently, by 39 meV per atom.", "The remaining notes are on the crystal's structure and ground state.", "In its magnetic order, a distortion shifts atoms by up to 0.06 Å, which is averaged out in the structure that is given."]}, "run_times": {"this_property": ["HSE06 single point with band energies, 2 runs (20 atoms, 98 k-points, bands at 10 k-points, spin-polarised): 87 to 95 s each on 32 vCPUs (AMD EPYC).", "PBEsol+U single point, 3 runs (20 atoms, 16 k-points, spin-polarised): 11 to 22 s each on 4 vCPUs (AMD EPYC), summing to 46 s.", "PBEsol+U search for the lowest filling of the orbitals (20 atoms, 16 k-points, spin-polarised, light settings): 13 min on 4 vCPUs (AMD EPYC).", "Together these used 2.6 vCPU-hours."]}}